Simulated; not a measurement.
{"formula": "RhGa2Sn", "space_group": "Cmcm", "property": "plasma frequency and Fermi velocity", "method": {"name": "r²SCAN", "program": "The DFT code and BoltzTraP2 26.3.1", "known_error": "In our tests on 28 metals, its plasma frequencies missed the measured ones by 13% in the median and were mostly too high, most of all in the magnets Fe and FeSn, at 1.7 and 2.6 times the measured."}, "notes": ["BoltzTraP2 interpolated the bands from 248 irreducible k-points. The sums over the Fermi surface are at 300 K, without spin–orbit coupling. The plasma frequency is Drude's, unscreened. All electrons are taken to have one mean free path λ, which isn't calculated. Correlations that make electrons heavier are left out.", "The remaining notes are on the crystal's structure and ground state.", "r²SCAN puts grey tin, the reference for Sn, about 0.1 eV per atom too far below white tin, the metal (against the real difference in Mehl et al., arXiv:2010.07168). So a metal's formation energy can be about 0.1 eV too high for each Sn atom, as our fit to measured intermetallics also finds, with a wide scatter. That changes its energy above the hull only where elemental Sn is a competing phase."], "values": {"plasma_frequency_eV": 4.64, "rms_fermi_velocity_1e5_m_per_s": 7.09, "resistivity_times_mean_free_path_1e-16_ohm_m2": 16.7, "lowest_plasma_frequency_eV": 4.06, "highest_plasma_frequency_eV": 5.54, "resistivity_times_mean_free_path_along_best_axis_1e-16_ohm_m2": 11.8, "resistivity_times_mean_free_path_along_worst_axis_1e-16_ohm_m2": 21.3}, "structure": {"cell": {"a": 3.769, "b": 9.047, "c": 8.238}, "sites": [["Rh", "4c", 0, 0.2158, 0.25], ["Ga", "8f", 0, 0.3584, 0.5399], ["Sn", "4c", 0, 0.9275, 0.25]], "relaxed_in": "r²SCAN", "starting_structure": "a calculated one from the Alexandria database"}, "ground_state": {"method": "r²SCAN", "program": "dft", "energy_above_hull_meV_per_atom": 103, "magnetic_order": "none"}, "notes_on_the_results": {"notes": ["The plasma frequency is 5.54 eV along a, 4.15 along c and 4.06 along b, with a root mean square of 4.64. On their own k-mesh, these sums have 0.29 states per eV and atom at the Fermi level.", "The resistivity times λ is 11.8 × 10⁻¹⁶ Ω m² along a, 20.9 along c and 21.3 along b, with a harmonic mean of 16.7."]}, "run_times": {"this_property": ["r²SCAN single point with band energies (8 atoms, 384 k-points, bands at 118 k-points): 27 s on 4 vCPUs (Intel Xeon).", "r²SCAN single point with band energies, 2 runs (8 atoms, 384 k-points): 10 s (bands at 248 k-points) and 14 s (bands at 320 k-points) on 16 vCPUs (AMD EPYC).", "BoltzTraP2, band interpolation and Boltzmann transport, 2 runs (8 atoms, 5 bands): 6 s (118 irreducible k-points) and 7 s (248 irreducible k-points) on 4 vCPUs (AMD EPYC).", "Together these used 9.1 vCPU-minutes."]}}